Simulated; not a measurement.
{"formula": "K3AcPu2Te6", "space_group": "C2/m", "property": "relaxed structure and formation energy", "method": {"name": "r²SCAN+rVV10", "program": "dft", "known_error": "On compounds of Pa to Cm in our tests, with or without rVV10, it missed over 50 measured formation enthalpies by 0.07 to 0.08 eV per atom and 147 volumes by 2.2% on average."}, "notes": ["A learned potential took the relaxation's first steps, and DFT finished it. No distortion of lower symmetry was looked for, except any that an order of spins or orbitals brings, so the crystal may be unstable against one.", "The values with spin–orbit coupling rest on a further run, with no atom moved and the spins started along c. All the others leave it out. With Pa to Cm we haven't tested the coupling's effect on the formation energy against measurement, and it can differ much between functionals and between programs.", "The hull is built from a list of measured and predicted phases of these elements, in the same method. Most of those were relaxed by a learned potential and then loosely by DFT, which in a few left the potential's cell as it was.", "In our tests the cohesive energies of Th to Cm missed by up to 1 eV per atom.", "The density takes Pu's mass number as 244.", "A label such as K1 counts that element's sites, in the structure's order.", "The formation energy is relative to bcc K, fcc Ac, distorted δ-Pu (not its usual form, antiferromagnetic in r²SCAN+rVV10, unlike the real metal) and trigonal Te.", "Our list of phases has no other structure of this formula, so none was compared.", "A partly filled 5f shell has several states in r²SCAN, and a calculation can end in one that is up to 0.1 eV per atom above the lowest, with another gap and another ranking of the magnetic orders.", "The moments on plutonium are the spins alone, without the orbital moment, which opposes the spin and is usually as large or larger. The real moments on plutonium, and their order, may be quite different, or they may vanish. With five 5f electrons plutonium's real moment is about 1 μB at most, and with six it is zero, so a larger spin here doesn't mean a larger real moment.", "Actinium and plutonium have no stable isotopes, so this crystal is radioactive.", "Its gap is called direct or indirect in the zone of the magnetic cell, which is twice as large as the crystal's primitive cell and folds its bands.", "With moments on an open 5f shell, the gap in r²SCAN+rVV10 was typically one to two thirds of HSE06's in our tests, both without spin–orbit coupling, which may narrow them.", "r²SCAN+rVV10 can choose the wrong magnetic order, or give one to a crystal that really has none."], "caution": "Some of these results are doubtful; see the notes after them.", "values": {"formation_energy_eV_per_atom": -1.554, "energy_above_hull_meV_per_atom": 4, "cohesive_energy_eV_per_atom": 3.97, "band_gap_eV": 0.74, "gap_is_direct": false, "least_direct_gap_eV": 0.76, "density_g_per_cm3": 5.82, "volume_Å3_per_atom": 38.01, "magnetic_order": "antiferromagnetic", "kind_of_order_is_decided_in_this_method": false, "net_moment_μB_per_formula_unit": 0.0, "formation_energy_with_spin_orbit_eV_per_atom": -1.532, "band_gap_with_spin_orbit_eV": 0.71, "dimensions_of_bonding": 3, "is_polar": false, "nearest_neighbours_Å": {"Pu–Te": 3.17, "Ac–Te": 3.31, "K–Te": 3.44}, "neighbours": {"K1": "6 Te (2 at 3.44 and 4 at 3.56 Å) [KTe₆ octahedron, angles 82 to 98°]", "K2": "6 Te (2 at 3.47, 2 at 3.53 and 2 at 3.57 Å) [KTe₆ octahedron, angles 81 to 99°]", "Ac": "6 Te at 3.31 Å [AcTe₆ octahedron, angles 86 to 94°]", "Pu": "6 Te (2 at 3.17 and 4 at 3.18 Å) [PuTe₆ octahedron, angles 85 to 92°]", "Te1": "2 Pu at 3.18 Å, 1 Ac at 3.31 Å and 3 K (1 at 3.44 and 2 at 3.53 Å)", "Te2": "2 Pu at 3.17 and 3.18 Å, 1 Ac at 3.31 Å and 3 K (1 at 3.47, 1 at 3.56 and 1 at 3.57 Å)"}, "lowest_mixture_of_other_formulas": [{"formula": "KPuTe2", "space_group": "R-3m", "share_of_atoms": 0.667, "formation_energy_eV_per_atom": -1.457, "structure_is_from": "Alexandria"}, {"formula": "KAcTe2", "space_group": "R-3m", "share_of_atoms": 0.333, "formation_energy_eV_per_atom": -1.76, "structure_is_by_analogy": true}], "energy_above_that_mixture_meV_per_atom": 4}, "structure": {"cell": {"a": 8.081, "b": 14.017, "c": 8.494, "beta": 108.52}, "sites": [["K", "2a", 0, 0, 0], ["K", "4g", 0, 0.3368, 0], ["Ac", "2d", 0, 0.5, 0.5], ["Pu", "4h", 0, 0.1672, 0.5], ["Te", "4i", 0.2264, 0, 0.7181], ["Te", "8j", 0.2467, 0.3269, 0.7188]], "relaxed_in": "r²SCAN+rVV10", "before_relaxation": {"source": "a calculated one from the Alexandria database", "space_group": "C2/m", "cell": {"a": 8.088, "b": 14.013, "c": 8.653, "beta": 108.23}, "sites": [["K", "2a", 0, 0, 0], ["K", "4g", 0, 0.3369, 0], ["Ac", "2d", 0, 0.5, 0.5], ["Pu", "4h", 0, 0.1671, 0.5], ["Te", "4i", 0.2225, 0, 0.7133], ["Te", "8j", 0.246, 0.3257, 0.7138]]}}, "notes_on_the_results": {"notes": ["The lowest orders lie so close that the rougher and the final runs rank them differently, so the kind of order isn't decided.", "Through its 6 Te, Ac shares edges with 6 Pu. Through its 6 Te, Pu shares edges with 3 Ac and 3 Pu. That count leaves out K.", "In its magnetic order, a distortion strains the crystal by up to 0.5%, which is averaged out in the structure that is given.", "Spin–orbit coupling changes the gap by at most a third, and on average narrows the direct gaps by under a third of the least one, so the bands are taken not to be inverted by it. Its band edges weren't searched for again with spin–orbit coupling, so its gap with that may be too wide."]}, "run_times": {"relaxation_and_ground_state": ["The learned potential PET-OMat, first guess at the structure, which DFT may not use (12 atoms): 9 s on 4 vCPUs (Intel Xeon).", "r²SCAN+rVV10 single point (12 atoms, 3×3×3 k-mesh, spin-polarised): 5.5 min on 4 vCPUs (Intel Xeon).", "r²SCAN+rVV10 single point, 13 runs (spin-polarised): from 38 s (12 atoms, 45 k-points, light settings) to 2.8 min (12 atoms, 128 k-points) on 16 vCPUs, summing to 22 min.", "r²SCAN+rVV10 relaxation, 4 runs (spin-polarised): from 2.1 min (12 atoms, 100 k-points, 2 steps) to 9.1 min (24 atoms, 72 k-points, 2 steps) on 16 vCPUs, summing to 25 min.", "r²SCAN+rVV10 relaxation, 2 runs (24 atoms, spin-polarised): 30 min (72 k-points, 2 steps) and 74 min (24 k-points, 9 steps) on 32 vCPUs (Intel Xeon).", "r²SCAN+rVV10 relaxation, with its SCF unconverged, 2 runs (24 atoms, spin-polarised): 13 min (24 k-points) and 14 min (72 k-points) on 16 vCPUs (Intel Xeon).", "r²SCAN+rVV10 single point with band energies, with its SCF unconverged, 3 runs (24 atoms, 72 k-points, spin-polarised): from 5.7 min (bands at 29 k-points) to 25 min (bands at 117 k-points) on 16 vCPUs, summing to 42 min.", "r²SCAN+rVV10 single point with band energies, 2 runs (24 atoms, 72 k-points, spin-polarised): 21 min (bands at 29 k-points) and 25 min (bands at 117 k-points) on 32 vCPUs (Intel Xeon).", "r²SCAN+rVV10 single point with band energies (24 atoms, 18 k-points, bands at 12 k-points, spin-polarised): 17 min on 16 vCPUs (Intel Xeon).", "r²SCAN+rVV10+SOC single point with band energies (24 atoms, 18 k-points, bands at 12 k-points): 18 min on 16 vCPUs (AMD EPYC).", "Together these used 120 vCPU-hours."]}}